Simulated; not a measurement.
{"formula": "K3LaSb2O6", "space_group": "P-3m1", "property": "spin–orbit splittings at the band edges", "method": {"name": "r²SCAN with spin–orbit coupling", "program": "dft", "known_error": "In our tests on 11 semiconductors with no atom heavier than tellurium, r²SCAN's split-off energies were typically 5% under the measured ones (in Carrier and Wei, arXiv:cond-mat/0403409), while its gaps are usually too narrow, and its spin splittings have had only one test against measurement (Sakano et al., arXiv:1205.3005)."}, "notes": ["The bands, and so the gap, were made self-consistent with spin–orbit coupling, with no atom moved.", "The crystal has an inversion, which with time reversal keeps every level twofold, so no band's spins are split.", "The remaining notes are on the crystal's structure and ground state.", "The gap in r²SCAN is typically 20 to 30% too narrow, by our tests."], "values": {"r²SCAN_gap_without_the_coupling_eV": 3.42, "r²SCAN_gap_with_the_coupling_eV": 3.42, "valence_top_at": "Γ", "conduction_bottom_at": "K", "valence_spin_splitting_meV": 0, "valence_spin_splitting_coefficient_α_eV_Å": 0, "conduction_spin_splitting_meV": 0, "conduction_spin_splitting_coefficient_α_eV_Å": 0}, "structure": {"cell": {"a": 6.216, "c": 7.171}, "sites": [["K", "1a", 0, 0, 0], ["K", "2d", "1/3", "2/3", 0.3594], ["La", "1b", 0, 0, 0.5], ["Sb", "2d", "1/3", "2/3", 0.8343], ["O", "6i", 0.1773, 0.8227, 0.7005]], "relaxed_in": "r²SCAN", "starting_structure": "a guess, made by putting other elements into another crystal's structure, and relaxing or resizing it with learned potentials"}, "ground_state": {"method": "r²SCAN", "program": "dft", "energy_above_hull_meV_per_atom": 0, "magnetic_order": "none"}, "notes_on_the_results": {"notes": ["Without the coupling, neither edge is a threefold level that lies clear of the other bands, so no split-off energy is given."]}, "run_times": {"this_property": ["r²SCAN+SOC single point with band energies (12 atoms, 4×4×4 k-mesh, with a search for the band edges over many further k-points): 10 s on 16 vCPUs (Intel Xeon)."]}}